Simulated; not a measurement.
{"formula": "Mg4AgZn3", "space_group": "R-3m", "property": "electric field gradients and quadrupole couplings", "method": {"name": "r²SCAN", "program": "dft", "known_error": "In our tests on 74 crystals, 83 quadrupole couplings of various elements lay typically 10% from the measured ones, and within 25% four times in five, though small ones can be far off."}, "notes": ["The gradients are for atoms at rest. Vzz is the tensor's principal value of largest size. A coupling is the size of eQVzz/h, for the isotope's tabulated quadrupole moment Q (Stone, IAEA, INDC(NDS)-0833, 2021). A site's number counts its element's sites in the structure's order."], "caution": "Some of these results are doubtful; see the notes after them.", "values": {"sites": {"Mg1": {"Vzz_1e21_V_per_m2": -0.24, "asymmetry": 0.0, "isotope": "25Mg", "quadrupole_coupling_size_MHz": 1.14, "highest_NQR_line_MHz": 0.342}, "Mg2": {"Vzz_1e21_V_per_m2": 0.17, "asymmetry": 0.0, "isotope": "25Mg", "quadrupole_coupling_size_MHz": 0.797, "highest_NQR_line_MHz": 0.239}, "Ag": {"Vzz_1e21_V_per_m2": 0.09, "asymmetry": 0.0}, "Zn1": {"Vzz_1e21_V_per_m2": -0.27, "asymmetry": 0.0, "Vzz_axis": "along c (towards a neighbouring Mg)", "isotope": "67Zn", "quadrupole_coupling_size_MHz": 0.789, "highest_NQR_line_MHz": 0.237}, "Zn2": {"Vzz_1e21_V_per_m2": -0.07, "asymmetry": 0.0, "Vzz_axis": "along c (towards a neighbouring Mg)", "isotope": "67Zn", "quadrupole_coupling_size_MHz": 0.203, "highest_NQR_line_MHz": 0.061}}}, "structure": {"cell": {"a": 4.631, "c": 22.612}, "sites": [["Mg", "6c", 0, 0, 0.1254], ["Mg", "6c", 0, 0, 0.3754], ["Ag", "3a", 0, 0, 0], ["Zn", "3b", 0, 0, 0.5], ["Zn", "6c", 0, 0, 0.25]], "relaxed_in": "r²SCAN", "starting_structure": "a calculated one from the Alexandria database"}, "ground_state": {"method": "r²SCAN", "program": "dft", "energy_above_hull_meV_per_atom": 52, "magnetic_order": "none"}, "notes_on_the_results": {"notes": ["At Zn1, a coarser mesh of k-points changes the gradient by 18%.", "At Mg1, Mg2 and Ag, a coarser mesh of k-points may change the gradient by up to a quarter, or by 0.04 × 10²¹ V/m² where it is small."]}, "run_times": {"this_property": ["r²SCAN single point with electric field gradients (8 atoms, 2,916 k-points): 11 s on 16 vCPUs (AMD EPYC).", "r²SCAN single point with electric field gradients (8 atoms, 1,372 k-points): 21 s on 4 vCPUs (AMD EPYC).", "Together these used 4.3 vCPU-minutes."]}}